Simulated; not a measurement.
{"material": "amorphous SiO₂/largely crystalline HfO₂ with an oxide layer of 75% Dy and 25% Sn", "family": "dipole layers between amorphous silica and largely crystalline hafnia", "design": {"dopant": "Dy", "codopant": "Sn", "share": 25}, "added_cations_1e14_per_cm2": {"Dy": 5.44, "Sn": 1.81}, "method": "Learned potentials made this structure. NEP89 quenched the two films, and PET-MAD relaxed them, and then, with every mass set to 25 u, melted the middle of the stack at 5000 K, held it at 3200 K for 4.5 ps, cooled it to 1400 K in 9 ps and then to 100 K, and relaxed it. r²SCAN in our DFT code at 500 eV (PAW, Γ point, dipole correction) then relaxed it for up to 12 steps, towards 0.12 eV/Å. Atoms tagged 0 stayed where the potentials put them, and those tagged 2 moved as one body. The undoped stacks' and crystalline oxides' values were calculated beforehand in our DFT code, with the same PAW files. A threshold shift is the vacuum step of a blank, which is the same stack with a layer of HfO₂, less this stack's. The learned potential is poor for open 4f shells, so it melted Y in place of Dy, and only the DFT relaxation tells the two apart. There Dy is trivalent, with its 4f electrons held in the core, so their levels are left out of the gap.", "check_against_measurements": "This method missed its check: for six elements, differences between mean shifts were 0.32 V off, where 0.25 was allowed and predicting no change gives 0.44. That supports a large change's direction, and not its size. The other quantities are unchecked. Measured with Dy alone, in other stacks: about −0.25 V from a 1 nm cap, of which an unknown share reached the interface (Van Elshocht et al., Journal of Vacuum Science and Technology B 27, 209, 2009). No measured shift was compared for Sn.", "limits": "There is no silicon channel, gate metal or fixed charge, and the layer was put at the interface by hand. The potentials have no explicit long-range electrostatics. PET-MAD's energies favour large dipoles more than r²SCAN's do, so it probably exaggerates differences between layers. The slab's free faces can set its gap. The melt's height is fixed by an assumed volume for each oxide, which the added thickness mostly repeats.", "note": "This is one small glass. Its step scatters from glass to glass by 0.6 to 1.2 V, depending on the layer, so only the mean of many is a prediction. A state's shares are as our DFT code divides it among the atoms, and another division would give other shares.", "caution": "Some of these results are doubtful; see the notes after them.", "zero_of_the_shifts": "The blank only adds HfO₂ to HfO₂, which should shift nothing, yet its vacuum step lies 0.26 ± 0.05 V from that of the stack with no layer, for an unknown cause. So the zero of these shifts is unsure by about that much, and those from the blank were mostly more negative than the measured ones. This layer's mean shift is negative from the blank and positive from the stack with no layer, so the calculation doesn't show which way it moves a threshold.", "threshold_shift_of_all_cells_V": {"mean": -0.245, "standard_error": 0.073, "cells": 123, "mean_from_the_stack_with_no_layer": 0.01}, "r2SCAN": {"vacuum_step_hafnia_less_silica_eV": -1.913, "slab_gap_eV": 3.642, "highest_filled_state_shares": {"O": 0.95, "Si": 0.02, "Hf": 0.0, "Dy": 0.02, "Sn": 0.0}, "lowest_empty_state_shares": {"O": 0.54, "Si": 0.0, "Hf": 0.24, "Dy": 0.01, "Sn": 0.2}, "threshold_shift_V": 0.238, "largest_force_left_eV_per_angstrom": 0.096, "dopants": {"Dy": {"effective_coordination_number": 5.57, "oxygen_bond_angstrom": 2.277, "share_of_its_oxygens_on_Si": 0.48, "share_of_its_oxygens_on_Hf": 0.62}, "Sn": {"effective_coordination_number": 5.28, "oxygen_bond_angstrom": 2.032, "share_of_its_oxygens_on_Si": 0.36, "share_of_its_oxygens_on_Hf": 0.64}}, "Si_O_Si_bridges": 41, "oxygens_on_one_Si": 15, "O_O_bonds": 0}, "structure_from_the_learned_potentials": {"cell_angstrom": [10.5, 10.5, 29.0], "elements": "O O O Si O O O Si Si Si O O O O Si O O O O O O O O O O Si Si O O O Si Si O Si O O Si O O O Si Si Si O Si O O Si O O O O O O O O Si O Si O O Si Si O Si O Si Si O Si O O O Hf O O Hf O O Hf O O O Hf O O Hf Hf Hf O O Hf Hf O O O Hf Hf O O O O O O O Hf O Hf Hf Hf O O O O O O O Hf O O Hf O O Hf O Hf O O O Hf Hf O Hf O O O O O O O O Hf Hf O Dy O Dy Dy O O O O Sn O O Sn Dy O O O O O O Dy Dy", "tags": "100111011010110110000010100110101110001000001010011100100010110000110111221221111112122221112211212222122111121212221111221121111111212112222121111111111111111111111", "positions_angstrom": [[2.381, 0.447, 11.677], [8.244, 7.063, 5.037], [1.873, 1.411, 6.856], [0.233, 5.575, 13.816], [0.731, 6.151, 12.371], [2.247, 6.211, 10.073], [1.326, 9.439, 7.125], [7.193, 6.56, 10.705], [9.835, 2.658, 9.496], [7.905, 9.722, 8.332], [6.284, 1.063, 11.406], [9.821, 8.393, 6.315], [7.245, 8.153, 11.106], [6.057, 5.497, 13.663], [4.308, 3.884, 6.246], [0.237, 9.655, 11.112], [6.146, 2.792, 9.324], [9.495, 9.501, 8.662], [7.973, 9.884, 5.122], [5.726, 4.216, 5.522], [7.394, 2.097, 5.389], [3.8, 10.243, 7.35], [5.67, 0.583, 15.223], [7.485, 3.846, 7.439], [7.538, 6.014, 9.216], [7.238, 3.66, 5.826], [0.405, 1.994, 6.606], [0.678, 2.38, 10.409], [5.653, 6.208, 11.059], [1.698, 5.361, 7.592], [1.932, 8.834, 17.725], [2.68, 9.256, 7.973], [4.031, 3.719, 10.55], [1.849, 9.516, 11.022], [8.535, 1.997, 10.246], [7.784, 0.582, 7.452], [1.443, 4.853, 6.062], [3.001, 4.612, 5.551], [1.809, 3.661, 16.191], [8.394, 4.509, 5.047], [8.338, 4.94, 8.297], [3.43, 1.327, 7.246], [1.965, 6.646, 8.531], [0.536, 7.417, 8.588], [6.888, 9.883, 11.294], [4.382, 4.26, 7.849], [9.398, 4.212, 9.312], [0.031, 8.687, 7.718], [7.431, 8.528, 7.294], [2.383, 9.601, 9.516], [2.96, 10.055, 17.605], [8.011, 3.912, 17.951], [0.649, 3.451, 5.969], [0.347, 5.81, 5.258], [7.014, 10.018, 9.628], [4.195, 2.248, 6.158], [9.213, 5.822, 5.574], [9.158, 5.789, 7.2], [1.338, 1.783, 11.776], [9.852, 1.128, 5.725], [3.326, 5.794, 12.525], [9.899, 10.203, 12.405], [8.248, 0.815, 5.898], [3.086, 7.684, 7.913], [8.273, 8.459, 5.879], [10.147, 2.132, 8.001], [2.191, 6.545, 11.68], [4.592, 3.24, 9.131], [3.798, 1.894, 8.718], [6.967, 2.318, 10.625], [2.364, 8.191, 11.779], [5.717, 9.535, 12.456], [9.25, 1.086, 21.687], [5.326, 9.922, 22.388], [0.412, 9.231, 17.113], [4.052, 2.78, 23.585], [5.525, 6.243, 22.075], [9.236, 6.108, 14.442], [9.564, 7.968, 21.165], [9.358, 4.353, 19.442], [7.535, 3.884, 15.36], [2.561, 4.819, 18.576], [6.839, 3.537, 11.702], [2.946, 7.805, 23.332], [6.349, 5.971, 16.435], [1.158, 4.456, 21.892], [5.419, 2.71, 22.045], [7.88, 1.043, 23.223], [0.488, 6.452, 21.875], [4.846, 3.209, 13.621], [5.482, 2.601, 19.889], [5.327, 4.364, 15.255], [2.706, 4.458, 23.195], [3.506, 9.76, 23.78], [9.014, 3.929, 21.4], [7.216, 6.984, 21.065], [0.087, 2.654, 22.152], [9.544, 0.205, 17.952], [6.125, 8.191, 22.877], [6.974, 6.03, 23.572], [3.912, 4.363, 21.55], [6.44, 4.428, 21.668], [10.382, 3.991, 13.784], [8.84, 9.564, 23.186], [1.251, 8.4, 22.422], [8.287, 5.458, 16.697], [8.301, 0.263, 16.326], [3.994, 1.173, 16.838], [4.243, 4.25, 19.457], [8.101, 7.664, 22.747], [0.245, 2.842, 19.846], [9.248, 2.713, 23.705], [8.212, 6.288, 18.675], [1.575, 2.788, 23.757], [1.676, 6.214, 23.636], [1.23, 0.797, 22.217], [3.047, 1.164, 15.082], [9.963, 7.732, 18.945], [8.129, 1.366, 18.85], [1.192, 6.236, 14.929], [10.337, 9.893, 21.624], [3.979, 7.833, 21.674], [5.154, 8.329, 15.003], [1.355, 2.901, 18.142], [6.263, 0.1, 23.963], [1.612, 5.583, 16.804], [3.767, 5.426, 15.944], [0.283, 1.551, 17.109], [3.241, 2.293, 18.379], [6.698, 7.603, 19.222], [4.58, 7.197, 16.428], [7.786, 8.37, 15.06], [8.012, 4.356, 23.07], [10.312, 9.927, 19.651], [6.543, 0.981, 21.658], [10.481, 5.959, 19.955], [5.799, 0.526, 17.705], [6.773, 2.795, 23.553], [9.404, 6.089, 23.083], [3.929, 0.983, 21.709], [4.131, 6.071, 23.594], [6.614, 9.57, 16.147], [2.805, 1.179, 23.356], [10.094, 6.752, 17.058], [1.156, 2.266, 14.69], [2.171, 2.667, 12.792], [9.946, 8.162, 15.285], [7.242, 2.197, 16.796], [0.01, 1.253, 12.663], [5.254, 5.969, 19.457], [5.187, 2.951, 16.662], [8.323, 10.185, 12.125], [4.906, 4.644, 12.063], [6.094, 9.408, 20.298], [5.666, 8.368, 17.628], [6.393, 0.757, 19.594], [6.562, 7.651, 13.295], [0.015, 4.46, 17.706], [10.377, 9.449, 13.72], [8.15, 6.03, 11.894], [2.586, 7.58, 16.845], [1.496, 8.022, 19.055], [8.269, 8.851, 18.365], [4.557, 0.974, 13.308], [8.144, 4.393, 13.224]]}, "structure_after_r2SCAN": {"cell_angstrom": [10.5, 10.5, 29.0], "elements": "O O O Si O O O Si Si Si O O O O Si O O O O O O O O O O Si Si O O O Si Si O Si O O Si O O O Si Si Si O Si O O Si O O O O O O O O Si O Si O O Si Si O Si O Si Si O Si O O O Hf O O Hf O O Hf O O O Hf O O Hf Hf Hf O O Hf Hf O O O Hf Hf O O O O O O O Hf O Hf Hf Hf O O O O O O O Hf O O Hf O O Hf O Hf O O O Hf Hf O Hf O O O O O O O O Hf Hf O Dy O Dy Dy O O O O Sn O O Sn Dy O O O O O O Dy Dy", "tags": "100111011010110110000010100110101110001000001010011100100010110000110111221221111112122221112211212222122111121212221111221121111111212112222121111111111111111111111", "positions_angstrom": [[2.382, 0.416, 11.657], [8.244, 7.063, 5.037], [1.873, 1.411, 6.856], [0.269, 5.473, 13.721], [0.744, 6.083, 12.285], [2.279, 6.192, 10.052], [1.326, 9.439, 7.125], [7.228, 6.578, 10.674], [9.848, 2.667, 9.482], [7.905, 9.722, 8.332], [6.323, 1.079, 11.407], [9.821, 8.393, 6.315], [7.322, 8.17, 11.044], [6.098, 5.436, 13.619], [4.308, 3.884, 6.246], [0.239, 9.628, 11.075], [6.148, 2.731, 9.267], [9.495, 9.501, 8.662], [7.973, 9.884, 5.122], [5.726, 4.216, 5.522], [7.394, 2.097, 5.389], [3.8, 10.243, 7.35], [5.708, 0.511, 15.108], [7.485, 3.846, 7.439], [7.505, 5.996, 9.194], [7.238, 3.66, 5.826], [0.405, 1.994, 6.606], [0.704, 2.399, 10.374], [5.691, 6.276, 11.113], [1.698, 5.361, 7.592], [1.985, 8.728, 17.594], [2.68, 9.256, 7.973], [4.066, 3.742, 10.514], [1.848, 9.488, 11.008], [8.557, 2.001, 10.238], [7.784, 0.582, 7.452], [1.443, 4.853, 6.062], [3.001, 4.612, 5.551], [1.852, 3.57, 16.052], [8.394, 4.509, 5.047], [8.338, 4.94, 8.297], [3.43, 1.327, 7.246], [1.965, 6.646, 8.531], [0.536, 7.417, 8.588], [6.91, 9.886, 11.262], [4.382, 4.26, 7.849], [9.402, 4.222, 9.313], [0.031, 8.687, 7.718], [7.431, 8.528, 7.294], [2.395, 9.591, 9.516], [3.017, 9.947, 17.487], [8.058, 3.788, 17.795], [0.649, 3.451, 5.969], [0.347, 5.81, 5.258], [6.995, 10.041, 9.607], [4.195, 2.248, 6.158], [9.213, 5.822, 5.574], [9.158, 5.789, 7.2], [1.366, 1.776, 11.724], [9.852, 1.128, 5.725], [3.352, 5.784, 12.5], [9.914, 10.199, 12.362], [8.248, 0.815, 5.898], [3.086, 7.684, 7.913], [8.273, 8.459, 5.879], [10.147, 2.132, 8.001], [2.21, 6.517, 11.649], [4.609, 3.228, 9.104], [3.798, 1.894, 8.718], [6.978, 2.313, 10.577], [2.35, 8.164, 11.775], [5.709, 9.511, 12.363], [9.32, 0.955, 21.508], [5.397, 9.791, 22.209], [0.477, 9.12, 16.962], [4.123, 2.649, 23.406], [5.596, 6.112, 21.896], [9.278, 5.998, 14.361], [9.63, 7.841, 20.998], [9.408, 4.222, 19.279], [7.582, 3.785, 15.231], [2.612, 4.686, 18.43], [6.842, 3.578, 11.592], [3.016, 7.674, 23.153], [6.392, 5.872, 16.338], [1.228, 4.325, 21.713], [5.49, 2.579, 21.866], [7.95, 0.912, 23.044], [0.559, 6.321, 21.696], [4.889, 3.155, 13.534], [5.56, 2.468, 19.715], [5.37, 4.266, 15.18], [2.776, 4.328, 23.016], [3.577, 9.629, 23.601], [9.081, 3.795, 21.234], [7.268, 6.871, 20.879], [0.158, 2.523, 21.973], [9.605, 0.092, 17.769], [6.196, 8.06, 22.698], [7.045, 5.899, 23.394], [3.983, 4.232, 21.37], [6.511, 4.297, 21.489], [10.413, 3.895, 13.682], [8.91, 9.433, 23.006], [1.322, 8.269, 22.243], [8.344, 5.346, 16.554], [8.355, 0.158, 16.16], [4.058, 1.047, 16.707], [4.306, 4.112, 19.268], [8.171, 7.533, 22.568], [0.308, 2.713, 19.683], [9.319, 2.582, 23.526], [8.272, 6.158, 18.526], [1.645, 2.658, 23.578], [1.747, 6.083, 23.457], [1.3, 0.666, 22.038], [3.084, 1.076, 14.98], [10.01, 7.616, 18.792], [8.194, 1.247, 18.682], [1.238, 6.151, 14.811], [10.408, 9.762, 21.445], [4.05, 7.702, 21.495], [5.192, 8.262, 14.882], [1.412, 2.795, 17.986], [6.334, -0.031, 23.784], [1.661, 5.49, 16.679], [3.806, 5.317, 15.854], [0.355, 1.44, 16.94], [3.294, 2.175, 18.236], [6.747, 7.466, 19.04], [4.623, 7.105, 16.286], [7.835, 8.251, 14.927], [8.082, 4.225, 22.891], [10.338, 9.801, 19.476], [6.614, 0.85, 21.48], [10.525, 5.827, 19.791], [5.866, 0.397, 17.562], [6.844, 2.664, 23.374], [9.475, 5.958, 22.904], [4.0, 0.852, 21.53], [4.201, 5.94, 23.415], [6.661, 9.464, 16.008], [2.876, 1.048, 23.177], [10.15, 6.642, 16.926], [1.172, 2.148, 14.617], [2.219, 2.629, 12.747], [9.992, 8.056, 15.147], [7.296, 2.08, 16.642], [0.022, 1.249, 12.584], [5.313, 5.832, 19.269], [5.241, 2.846, 16.58], [8.336, 10.195, 12.108], [4.93, 4.644, 12.023], [6.168, 9.286, 20.129], [5.695, 8.27, 17.478], [6.465, 0.632, 19.432], [6.557, 7.588, 13.182], [0.056, 4.34, 17.558], [10.42, 9.47, 13.68], [8.179, 6.037, 11.865], [2.64, 7.479, 16.717], [1.54, 7.909, 18.922], [8.309, 8.722, 18.167], [4.56, 0.934, 13.206], [8.181, 4.332, 13.125]]}, "notes_on_the_results": {"known_limit": "Where our DFT code holds a lanthanide's 4f shell in the core, it uses pslibrary's PAW files with an added f projector. That projector was set by agreement with VASP, so a repeat in VASP isn't wholly independent. "}, "run_times": ["melt and quench of 2 cells with the learned potential PET-MAD, 64 runs (165 atoms): 2,145 to 5,283 s each on 4 vCPUs (AMD EPYC, Intel Xeon).", "r²SCAN relaxation in our DFT code, 126 runs (165 atoms): 118 to 1,327 s each on 16 vCPUs (AMD EPYC, Intel Xeon).", "HSE06 single point in our DFT code, 4 runs (165 atoms): 868 to 1,175 s each on 16 vCPUs (AMD EPYC, Intel Xeon)."]}